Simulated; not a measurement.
{"film": "amorphous Ga₂O₃", "defect": "one added H", "method": "Plane-wave PAW DFT in VASP 6.6.1, with the potentials In_d, Ga_d_GW, Zn, O and H, at 450 eV, in a periodic amorphous cell of about 72 metal atoms, made self-consistent at the one k-point (¼, ¼, ¼). Each run begins with a rough one in PBEsol, which in a charged cell gives a BRMIX warning, as it starts from neutral atoms. Every run is a single point at a structure that r²SCAN relaxed in our DFT code, in a cell that a learned potential had quenched. A defect's structure is a minimum from a search about one site. It needn't be the lowest there, nor its charge the stable one. The cell has one defect for about 100 O, and a uniform background cancels any charge. Its O are matched to the perfect film's by the least movement, which also names any vacant site, and a distance from the defect is from the nearest of that site and its H. The O K edge is the absorption of X-rays by one O's 1s electron, in the dipole approximation, as the mean of three polarisations. The cell is made self-consistent, without spin, with a whole 1s electron or half of one taken from that O and from the cell, in the meta-GGA r²SCAN or LAK. With that density held, the empty levels are found at four special k-points. A line's energy is its level, plus the cost in total energy of the whole hole in the same functional, plus one constant for each method, which puts crystalline ZnO's highest peak at 537.6 eV, the median of seven published spectra, which span 1.1 eV. Lines are Gaussians, 1 eV wide at half height, and there are no vibrations or excitations of a second electron. Everything is for 528 to 548 eV. The edge is where the cross-section first reaches 0.25 Mb, the mean energy is weighted by it, and a peak is a maximum that stands out by 3% of the highest. An initial-state shift is the depth of r²SCAN's 1s level with no hole, less the mean in the perfect cell. For that, the levels of the half of the atoms that lie furthest from the defect are aligned with the perfect cell's. The O is the hydroxyl's, or at a vacancy the one within 4 Å whose level the vacancy changes most, up or down. It's compared with the O at the same site of the perfect film. A film's spectrum would be the mean over all its O. The initial-state shifts aren't corrected for the charged defect's periodic images or background. In, Ga and Zn count as bonded to O within 2.65, 2.35 and 2.5 Å, and to H within 2.45, 2.2 and 2.25, and H to O within 1.3.", "film's_making": "The film is modelled by 8 cubic, periodic and stoichiometric cells of 180 atoms, with no surface and no hydrogen of their own. A learned potential cooled each from a melt, at 10 K/ps from 1,900 to 700 K, at no pressure. r²SCAN relaxed the cells to zero pressure, though a cube keeps a shear stress of about 1 GPa, and aged them: it put a vacancy (neutral, and +2) or a proton at each O, or a hydride beside each metal atom, relaxed, undid that and relaxed again, and kept any form that was over 0.04 eV lower with no O–O or metal–metal bond. A wider search can still find lower ones. A sputtered or ALD film isn't made so, and its structure may differ.", "known_errors": "At three sites in r²SCAN with a whole hole, a 3×3×3 mesh in place of the four k-points changed the cross-section by 1% on average, and moved the edge and peaks by at most 0.1 eV, though a faint peak can come or go. No larger cell was tried, and no second code has repeated a spectrum.", "lab_check": "Six measured peaks of crystalline β-Ga₂O₃, In₂O₃ and Mg(OH)₂ were compared with our nearest ones. On the scale that we had fixed beforehand, from the highest peaks of ZnO and MgO, r²SCAN's with a whole hole were 1.0 eV off on average, or 30% of the peaks' spacing, which misses our bar of 15%. That matched different peaks of MgO, so after seeing the spectra we set the scale here on ZnO alone. On it the miss is 0.5 eV (15%) with a whole hole in either functional, which is no fresh test. Half a hole does as well on the oxides, but gives no separate first peak in the hydroxide. The heights weren't checked, and we found no measured spectrum of a film like these or of a defect.", "series": "O K edges: added H atoms in amorphous Ga₂O₃", "cell": {"name": "cell 4, site 104", "atoms_with_no_defect": "Ga72 O108", "side_Å": 12.82, "film's_density_g/cm³": 5.26}, "charge": "+1", "hydrogen_is": "a hydroxyl", "atoms_within_4_Å_of_the_defect_or_described_below,_by_their_numbers_in_this_cell,_xyz_in_Å": "H 180: 0.00 0.00 0.00; O 148: -0.18 -0.49 -0.86; O 156: 0.01 0.76 1.32; Ga 56: -1.91 -1.03 -0.50; Ga 35: 1.61 1.54 0.65; O 86: 1.26 1.80 -1.19; O 155: 2.56 0.05 0.14; Ga 32: 0.66 -2.22 -1.13; O 134: -2.43 -0.15 0.99; Ga 46: -1.76 1.53 1.64; Ga 64: 0.46 -0.39 2.81; Ga 65: 2.22 0.44 -1.96; O 99: -1.21 -2.73 -0.73; O 117: 1.53 -2.76 0.46; O 104: 1.80 -1.32 -2.34; O 92: -0.54 -1.96 2.54; O 97: -2.31 2.61 0.22; Ga 54: 3.05 -1.59 0.87; O 160: -3.16 -0.44 -1.75; O 137: 2.29 -1.25 2.67; O 157: -1.09 0.12 -3.60; O 84: 1.55 1.22 3.30; Ga 48: 0.20 -3.48 1.76; O 162: 1.96 3.17 1.41", "about_this_form": ["The film doesn't go back once this defect is undone, so its changes include a lasting rearrangement."], "O": "atom 148", "is": "a hydroxyl's O", "neighbours_(and_how_many_O_each_metal_has)": "Ga at 1.85 Å (4 O), Ga at 1.94 Å (5 O); H at 1.008 Å", "from_the_defect_Å": 1.01, "in_the_perfect_film": "Ga at 1.91 Å (5 O), Ga at 1.94 Å (5 O), Ga at 1.96 Å (5 O)", "moved_from_there_Å": 1.93, "initial-state_shift_in_r²SCAN_eV": 0.18, "of_which_the_change_from_the_perfect_film_eV": 0.27, "absorption_in_the_perfect_film": {"cross-section_in_Mb_at_every_0.5_eV_from_528_eV": {"r²SCAN, whole hole": "0.00 0.00 0.00 0.00 0.00 0.00 0.01 0.05 0.14 0.30 0.58 1.00 1.32 1.28 0.88 0.63 0.60 0.60 0.54 0.49 0.43 0.44 0.63 0.84 0.81 0.71 0.66 0.59 0.61 0.65 0.63 0.57 0.55 0.52 0.42 0.34 0.30 0.29 0.32 0.35 0.35", "r²SCAN, half a hole": "0.00 0.00 0.00 0.00 0.00 0.00 0.02 0.06 0.14 0.29 0.49 0.78 1.14 1.27 1.12 0.94 0.78 0.65 0.61 0.57 0.49 0.53 0.74 0.90 0.87 0.86 0.79 0.72 0.77 0.80 0.74 0.71 0.74 0.66 0.52 0.41 0.36 0.38 0.41 0.41 0.41", "LAK, whole hole": "0.00 0.00 0.00 0.00 0.00 0.00 0.02 0.09 0.18 0.34 0.62 1.02 1.27 1.16 0.78 0.59 0.59 0.59 0.52 0.47 0.40 0.41 0.61 0.81 0.79 0.70 0.64 0.57 0.59 0.63 0.62 0.56 0.52 0.48 0.40 0.34 0.30 0.29 0.33 0.35 0.35"}, "peaks_in_eV_(and_Mb)": {"r²SCAN, whole hole": "534.2 (1.36), 539.6 (0.86), 542.6 (0.65)", "r²SCAN, half a hole": "534.4 (1.28), 539.6 (0.90), 542.4 (0.81)", "LAK, whole hole": "534.1 (1.29), 539.6 (0.83), 542.6 (0.64)"}, "edge_eV": {"r²SCAN, whole hole": 532.38, "r²SCAN, half a hole": 532.39, "LAK, whole hole": 532.26}, "mean_energy_eV": {"r²SCAN, whole hole": 539.0, "r²SCAN, half a hole": 539.37, "LAK, whole hole": 538.96}}, "absorption_with_the_defect": {"cross-section_in_Mb_at_every_0.5_eV_from_528_eV": {"r²SCAN, whole hole": "0.00 0.00 0.00 0.00 0.00 0.00 0.00 0.00 0.01 0.04 0.09 0.16 0.31 0.53 0.69 0.71 0.69 0.78 0.83 0.85 0.84 0.86 1.08 1.34 1.36 1.21 1.04 0.92 0.72 0.55 0.49 0.47 0.45 0.43 0.44 0.44 0.42 0.39 0.38 0.39 0.38", "r²SCAN, half a hole": "0.00 0.00 0.00 0.00 0.00 0.00 0.00 0.00 0.02 0.05 0.09 0.16 0.25 0.37 0.51 0.58 0.59 0.69 0.79 0.86 0.81 0.72 0.73 0.75 0.90 1.13 1.45 1.63 1.32 0.96 0.79 0.74 0.67 0.64 0.65 0.61 0.55 0.50 0.49 0.48 0.47", "LAK, whole hole": "0.00 0.00 0.00 0.00 0.00 0.00 0.00 0.00 0.01 0.04 0.08 0.15 0.27 0.48 0.65 0.70 0.70 0.77 0.82 0.84 0.83 0.85 1.05 1.31 1.34 1.19 0.99 0.88 0.73 0.56 0.49 0.47 0.45 0.43 0.44 0.44 0.41 0.38 0.37 0.37 0.37"}, "peaks_in_eV_(and_Mb)": {"r²SCAN, whole hole": "539.7 (1.38)", "r²SCAN, half a hole": "537.6 (0.86), 541.4 (1.63)", "LAK, whole hole": "539.8 (1.36)"}, "edge_eV": {"r²SCAN, whole hole": 533.83, "r²SCAN, half a hole": 534.01, "LAK, whole hole": 533.93}, "mean_energy_eV": {"r²SCAN, whole hole": 540.06, "r²SCAN, half a hole": 540.85, "LAK, whole hole": 540.09}}, "change_from_the_perfect_film_eV": {"edge": {"r²SCAN, whole hole": 1.45, "r²SCAN, half a hole": 1.63, "LAK, whole hole": 1.67}, "mean energy": {"r²SCAN, whole hole": 1.07, "r²SCAN, half a hole": 1.48, "LAK, whole hole": 1.13}}, "run_times": ["r²SCAN ground state, with core levels and field gradients, in VASP, 2 runs (180 to 181 atoms): 483 to 859 s each on 16 vCPUs (AMD EPYC, Intel Xeon).", "r²SCAN single point with a core hole, and its absorption at that density, in VASP, 2 runs (180 to 181 atoms): 1,258 to 1,319 s each on 16 vCPUs (AMD EPYC).", "r²SCAN single point with half a core hole, and its absorption at that density, in VASP, 2 runs (180 to 181 atoms): 1,869 to 2,092 s each on 16 vCPUs (AMD EPYC).", "LAK single point with a core hole, and its absorption at that density, in VASP, 2 runs (180 to 181 atoms): 1,451 to 1,901 s each on 16 vCPUs (AMD EPYC, Intel Xeon).", "LAK ground state, with core levels and field gradients, in VASP, 2 runs (180 to 181 atoms): 675 to 801 s each on 16 vCPUs (AMD EPYC)."]}